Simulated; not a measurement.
{"material": "amorphous SiO₂/largely crystalline HfO₂ with an oxide layer of Ge, at 3.6×10¹⁴ cations/cm²", "family": "thinner and thicker dipole layers between amorphous silica and largely crystalline hafnia", "design": {"dopant": "Ge", "codopant": null, "share": 50, "cations": 4}, "added_cations_1e14_per_cm2": {"Ge": 3.63}, "method": "Learned potentials made this structure. NEP89 quenched the two films, and PET-MAD relaxed them, and then, with every mass set to 25 u, melted the middle of the stack at 5000 K, held it at 3200 K for 4.5 ps, cooled it to 1400 K in 9 ps and then to 100 K, and relaxed it. r²SCAN at 500 eV (PAW, Γ point, dipole correction) then relaxed it for up to 12 steps, towards 0.12 eV/Å. Atoms tagged 0 stayed where the potentials put them, and those tagged 2 moved as one body. The undoped stacks' and crystalline oxides' values were calculated beforehand in the DFT code, with the same PAW files. A threshold shift is the vacuum step of a blank, which is the same stack with a layer of HfO₂, less this stack's. The blank's layer has as many cations as this one. What HSE06 adds to the blank is taken from a blank with eight. No cell was tested for whether bonds still join the silica to the hafnia.", "check_against_measurements": "At this dose the method failed its check. With La, Al and Y, mean shifts from the blank were 0.165 V off, where predicting no shift gives 0.166, though the three came out in the measured order. From the stack with no layer, which wasn't the check's zero, they were 0.05 V off. The measured values were interpolated or scaled from other doses, and the other elements and quantities are unchecked at this one. No measured shift was compared for Ge.", "limits": "There is no silicon channel, gate metal or fixed charge, and the layer was put at the interface by hand. The potentials have no explicit long-range electrostatics. PET-MAD's energies favour large dipoles more than r²SCAN's do, so it probably exaggerates differences between layers. The slab's free faces can set its gap. The melt's height is fixed by an assumed volume for each oxide, which the added thickness mostly repeats.", "note": "This is one small glass. Its step scatters from glass to glass by 0.6 to 1.2 V, depending on the layer, so only the mean of many is a prediction. A state's shares are as the DFT code divides it among the atoms, and another division would give other shares.", "zero_of_the_shifts": "The blank only adds HfO₂ to HfO₂, which should shift nothing, yet its vacuum step lies 0.21 ± 0.05 V from that of the stack with no layer, for an unknown cause. So the zero of these shifts is unsure by about that much, and those from the blank were mostly more negative than the measured ones.", "threshold_shift_of_all_cells_V": {"mean": 0.013, "standard_error": 0.075, "cells": 125, "mean_from_the_stack_with_no_layer": 0.232}, "r2SCAN": {"vacuum_step_hafnia_less_silica_eV": -1.536, "slab_gap_eV": 3.944, "highest_filled_state_shares": {"O": 0.95, "Si": 0.0, "Hf": 0.04, "Ge": 0.01}, "lowest_empty_state_shares": {"O": 0.39, "Si": 0.0, "Hf": 0.58, "Ge": 0.03}, "threshold_shift_V": -0.358, "largest_force_left_eV_per_angstrom": 0.085, "dopants": {"Ge": {"effective_coordination_number": 4.3, "oxygen_bond_angstrom": 1.783, "share_of_its_oxygens_on_Si": 0.35, "share_of_its_oxygens_on_Hf": 0.59}}, "Si_O_Si_bridges": 43, "oxygens_on_one_Si": 10, "O_O_bonds": 0}, "structure_from_the_learned_potentials": {"cell_angstrom": [10.5, 10.5, 28.0], "elements": "O O O Si O Si O Si O O O Si Si O Si O Si O O Si O O O Si Si O O O Si Si O Si O Si O Si O Si O Si O O Si O Si O O O O Si O O O O O O O O O O Si O Si O Si O O O O O Si O O O O O Hf O Hf Hf Hf Hf O O O O Hf O O Hf O O Hf O O Hf O O Hf O O O Hf O O O O Hf O Hf Hf O O O Hf O Hf O Hf O Hf O O Hf O O O O O O O O O O Hf Hf O Hf O Hf O O Hf O Ge Ge O O O Ge O Ge O O O O", "tags": "000101100101110000010110110111000110101010011011010010101100001101010001111121112211212122222212221121112121221222111212111222212112112122122112111111111111", "positions_angstrom": [[5.747, 2.725, 7.826], [1.735, 3.892, 5.858], [0.318, 4.396, 8.004], [6.144, 3.247, 9.312], [6.294, 5.914, 7.687], [6.305, 1.329, 11.714], [2.1, 4.232, 10.032], [0.259, 4.372, 6.377], [9.318, 0.576, 5.596], [9.528, 5.138, 13.221], [5.131, 6.697, 5.591], [10.267, 9.024, 12.183], [0.736, 4.954, 9.46], [2.862, 2.017, 11.329], [8.843, 1.992, 6.256], [10.344, 5.91, 5.974], [7.461, 5.685, 8.789], [9.013, 8.357, 6.236], [1.593, 8.544, 7.96], [5.169, 8.095, 11.97], [6.5, 4.325, 5.636], [5.243, 8.692, 10.415], [10.263, 0.149, 12.411], [5.953, 2.95, 6.237], [1.304, 8.107, 9.522], [5.086, 6.483, 11.808], [3.918, 0.04, 8.823], [10.047, 4.663, 10.552], [10.094, 4.106, 12.076], [4.106, 8.912, 9.256], [9.634, 3.344, 5.766], [9.035, 6.769, 6.438], [1.346, 0.962, 8.629], [2.48, 3.597, 11.471], [6.12, 2.354, 12.909], [6.416, 5.857, 6.057], [0.187, 8.717, 10.596], [2.049, 9.017, 6.478], [6.215, 1.941, 10.217], [10.226, 0.905, 8.659], [7.079, 6.372, 10.18], [4.352, 7.884, 7.929], [3.193, 3.701, 6.586], [1.007, 6.533, 9.428], [6.089, 5.455, 11.133], [0.735, 9.336, 5.62], [2.769, 8.468, 10.106], [3.595, 4.151, 12.498], [9.304, 1.963, 7.825], [7.591, 9.159, 13.836], [8.743, 6.346, 8.011], [9.842, 10.011, 7.933], [1.15, 3.823, 12.41], [4.4, 3.028, 5.673], [6.349, 8.454, 13.023], [3.531, 5.275, 7.067], [5.29, 4.368, 10.175], [2.262, 0.077, 13.148], [7.236, 1.981, 5.921], [2.794, 10.474, 6.585], [9.833, 9.723, 6.332], [7.792, 6.409, 5.483], [9.266, 1.158, 11.637], [7.065, 0.172, 14.174], [3.943, 6.858, 6.693], [9.782, 1.178, 10.14], [7.516, 4.09, 9.106], [7.025, 5.977, 14.828], [2.828, 7.73, 5.88], [3.059, 2.506, 7.708], [2.815, 0.906, 7.938], [5.011, 0.306, 11.896], [1.48, 2.52, 14.853], [1.545, 5.625, 17.605], [0.139, 7.703, 16.658], [3.764, 8.346, 12.717], [0.446, 5.635, 22.087], [10.211, 4.421, 16.145], [7.406, 1.786, 18.04], [9.266, 9.478, 16.807], [2.197, 8.299, 20.982], [7.445, 5.636, 22.087], [5.109, 3.896, 15.034], [9.556, 8.429, 18.759], [7.447, 6.888, 20.503], [9.616, 5.763, 18.524], [9.195, 8.299, 20.985], [2.338, 5.48, 14.796], [7.444, 4.164, 20.699], [5.692, 3.048, 20.989], [0.445, 9.414, 20.699], [9.194, 4.488, 22.514], [7.447, 0.383, 22.093], [7.443, 1.637, 20.511], [3.884, 1.648, 14.273], [0.446, 0.382, 22.093], [5.7, 9.736, 22.514], [2.195, 4.486, 22.517], [9.962, 2.441, 15.558], [8.206, 1.642, 16.174], [7.448, 9.416, 20.696], [5.841, 2.894, 18.993], [7.654, 5.162, 18.791], [5.706, 1.732, 16.827], [5.69, 1.68, 22.465], [3.032, 1.131, 17.094], [2.194, 6.928, 22.455], [0.352, 3.914, 18.269], [5.695, 6.931, 22.457], [3.944, 5.635, 22.085], [0.771, 6.003, 15.758], [3.942, 4.162, 20.697], [9.193, 9.734, 22.517], [9.197, 1.678, 22.465], [3.633, 6.203, 18.285], [4.035, 4.34, 17.406], [3.224, 3.752, 14.375], [2.193, 1.676, 22.468], [5.712, 5.372, 16.276], [5.693, 4.49, 22.511], [4.014, 2.482, 18.15], [4.294, 6.837, 16.635], [2.087, 7.72, 18.843], [2.193, 3.045, 20.992], [0.445, 6.887, 20.502], [3.946, 6.888, 20.502], [2.198, 9.733, 22.512], [8.883, 3.285, 18.892], [9.198, 6.929, 22.459], [8.028, 10.428, 18.034], [2.18, 3.23, 18.913], [0.445, 1.635, 20.51], [0.086, 0.233, 15.776], [5.827, 6.006, 18.482], [9.193, 3.047, 20.991], [2.115, 0.626, 15.49], [3.942, 1.636, 20.51], [5.698, 8.299, 20.983], [2.522, 9.121, 15.288], [3.948, 0.383, 22.092], [3.95, 9.415, 20.699], [0.164, 2.242, 17.336], [6.501, 1.966, 14.894], [0.445, 4.162, 20.7], [7.808, 4.872, 13.761], [3.615, 1.063, 12.606], [7.048, 4.74, 12.202], [8.807, 8.67, 12.785], [8.078, 3.318, 14.535], [0.347, 7.217, 18.497], [7.235, 4.322, 17.1], [2.416, 8.856, 13.596], [8.176, 8.737, 15.329], [9.354, 2.661, 12.234], [7.756, 0.594, 11.674], [0.862, 8.194, 13.104]]}, "structure_after_r2SCAN": {"cell_angstrom": [10.5, 10.5, 28.0], "elements": "O O O Si O Si O Si O O O Si Si O Si O Si O O Si O O O Si Si O O O Si Si O Si O Si O Si O Si O Si O O Si O Si O O O O Si O O O O O O O O O O Si O Si O Si O O O O O Si O O O O O Hf O Hf Hf Hf Hf O O O O Hf O O Hf O O Hf O O Hf O O Hf O O O Hf O O O O Hf O Hf Hf O O O Hf O Hf O Hf O Hf O O Hf O O O O O O O O O O Hf Hf O Hf O Hf O O Hf O Ge Ge O O O Ge O Ge O O O O", "tags": "000101100101110000010110110111000110101010011011010010101100001101010001111121112211212122222212221121112121221222111212111222212112112122122112111111111111", "positions_angstrom": [[5.747, 2.725, 7.826], [1.735, 3.892, 5.858], [0.318, 4.396, 8.004], [6.152, 3.234, 9.3], [6.294, 5.914, 7.687], [6.295, 1.284, 11.646], [2.127, 4.229, 9.972], [0.259, 4.372, 6.377], [9.318, 0.576, 5.596], [9.584, 5.102, 13.211], [5.131, 6.697, 5.591], [10.212, 8.965, 12.146], [0.749, 4.949, 9.45], [2.866, 1.986, 11.227], [8.843, 1.992, 6.256], [10.344, 5.91, 5.974], [7.461, 5.685, 8.789], [9.013, 8.357, 6.236], [1.593, 8.544, 7.96], [5.132, 8.015, 11.942], [6.5, 4.325, 5.636], [5.219, 8.615, 10.397], [10.215, 0.081, 12.425], [5.953, 2.95, 6.237], [1.295, 8.102, 9.514], [5.119, 6.398, 11.835], [3.918, 0.04, 8.823], [10.067, 4.628, 10.539], [10.149, 4.068, 12.056], [4.092, 8.907, 9.249], [9.634, 3.344, 5.766], [9.035, 6.769, 6.438], [1.346, 0.962, 8.629], [2.526, 3.57, 11.389], [6.064, 2.322, 12.82], [6.416, 5.857, 6.057], [0.155, 8.701, 10.563], [2.049, 9.017, 6.478], [6.223, 1.905, 10.158], [10.226, 0.905, 8.659], [7.068, 6.377, 10.168], [4.352, 7.884, 7.929], [3.193, 3.701, 6.586], [1.019, 6.525, 9.43], [6.111, 5.408, 11.101], [0.735, 9.336, 5.62], [2.747, 8.491, 10.101], [3.645, 4.095, 12.419], [9.304, 1.963, 7.825], [7.545, 9.111, 13.765], [8.743, 6.346, 8.011], [9.842, 10.011, 7.933], [1.213, 3.815, 12.352], [4.4, 3.028, 5.673], [6.275, 8.437, 12.997], [3.531, 5.275, 7.067], [5.282, 4.346, 10.144], [2.251, -0.006, 12.968], [7.236, 1.981, 5.921], [2.794, 10.474, 6.585], [9.833, 9.723, 6.332], [7.792, 6.409, 5.483], [9.278, 1.128, 11.632], [7.077, 0.146, 14.076], [3.943, 6.858, 6.693], [9.822, 1.176, 10.149], [7.516, 4.09, 9.106], [7.01, 5.971, 14.648], [2.828, 7.73, 5.88], [3.059, 2.506, 7.708], [2.815, 0.906, 7.938], [5.01, 0.249, 11.808], [1.448, 2.44, 14.702], [1.48, 5.611, 17.401], [0.084, 7.657, 16.455], [3.703, 8.192, 12.659], [0.414, 5.629, 21.868], [10.181, 4.342, 15.975], [7.378, 1.737, 17.911], [9.229, 9.438, 16.677], [2.165, 8.293, 20.764], [7.413, 5.63, 21.868], [5.083, 3.847, 14.892], [9.529, 8.393, 18.564], [7.415, 6.882, 20.285], [9.562, 5.735, 18.327], [9.164, 8.293, 20.767], [2.281, 5.416, 14.662], [7.412, 4.158, 20.481], [5.661, 3.042, 20.77], [0.413, 9.408, 20.481], [9.162, 4.482, 22.296], [7.415, 0.377, 21.874], [7.412, 1.631, 20.293], [3.848, 1.571, 14.171], [0.414, 0.376, 21.875], [5.668, 9.73, 22.296], [2.164, 4.48, 22.298], [9.928, 2.359, 15.397], [8.173, 1.617, 16.071], [7.416, 9.411, 20.477], [5.835, 2.976, 18.782], [7.594, 5.14, 18.573], [5.669, 1.683, 16.708], [5.658, 1.674, 22.247], [3.006, 1.126, 16.958], [2.162, 6.922, 22.236], [0.316, 3.879, 18.058], [5.663, 6.925, 22.238], [3.912, 5.629, 21.866], [0.668, 5.954, 15.526], [3.91, 4.156, 20.478], [9.162, 9.728, 22.299], [9.165, 1.672, 22.247], [3.572, 6.22, 18.058], [3.975, 4.342, 17.186], [3.182, 3.692, 14.275], [2.161, 1.67, 22.249], [5.665, 5.377, 16.085], [5.661, 4.484, 22.292], [3.995, 2.498, 17.973], [4.251, 6.857, 16.428], [2.041, 7.723, 18.615], [2.161, 3.039, 20.773], [0.413, 6.881, 20.283], [3.914, 6.882, 20.283], [2.166, 9.727, 22.294], [8.838, 3.25, 18.678], [9.166, 6.923, 22.24], [7.99, 10.383, 17.9], [2.153, 3.231, 18.706], [0.413, 1.629, 20.291], [0.037, 0.179, 15.62], [5.782, 6.012, 18.259], [9.162, 3.042, 20.772], [2.082, 0.581, 15.387], [3.91, 1.63, 20.291], [5.666, 8.293, 20.764], [2.505, 9.095, 15.18], [3.916, 0.377, 21.874], [3.918, 9.409, 20.48], [0.155, 2.183, 17.169], [6.456, 1.937, 14.792], [0.414, 4.156, 20.481], [7.825, 4.826, 13.662], [3.606, 1.009, 12.494], [7.142, 4.652, 12.075], [8.742, 8.592, 12.701], [8.041, 3.269, 14.413], [0.311, 7.165, 18.281], [7.205, 4.346, 16.869], [2.376, 8.802, 13.497], [8.107, 8.666, 15.247], [9.438, 2.614, 12.265], [7.764, 0.591, 11.616], [0.805, 8.13, 13.065]]}, "run_times": ["melt and quench of 2 cells with the learned potential PET-MAD, 64 runs (156 atoms): 2,518 to 5,607 s each on 4 vCPUs (AMD EPYC, Intel Xeon).", "r²SCAN relaxation, 128 runs (156 atoms): 89 to 1,239 s each on 16 vCPUs (AMD EPYC, Intel Xeon).", "HSE06 single point, 3 runs (156 atoms): 444 to 1,556 s each on 16 vCPUs (AMD EPYC, Intel Xeon)."]}